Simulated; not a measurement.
{"formula": "TmMoO4F", "space_group": "P2_1/c", "property": "band gap", "method": {"name": "HSE06, without phonons or spin–orbit coupling", "program": "our DFT code"}, "notes": ["HSE06's band edges were sought on its k-mesh, at points where the ground state's bands lie at or near their edges, and where its own levels pointed to a narrower gap. So a place that symmetry doesn't fix is usually taken from those bands, and is only rough.", "Real 4f levels can lie within the gap, and absorb light below it.", "Coordinates of k are in the reciprocal axes of the conventional cell.", "The remaining notes are on the crystal's structure and ground state.", "Tm is calculated as trivalent, with its 4f electrons held in the core, so their moment and levels are left out. Its PAW file is pslibrary's, regenerated with an added f projector that was set by agreement with VASP.", "Tm's empty 4f level may really lie below the conduction band, and narrow the gap."], "values": {"band_gap_eV": 5.23, "gap_type": "indirect", "valence_top_at": "zone-boundary point k = (0.5, 0, 0)", "conduction_bottom_at": "zone-boundary point k = (0, 0.5, 0.5)", "least_direct_gap_eV": 5.36, "least_direct_gap_at": "near k = (0.1, 0.11, −0.5)"}, "structure": {"cell": {"a": 5.141, "b": 12.136, "c": 6.556, "beta": 113.25}, "sites": [["Tm", "4e", 0.1389, 0.0503, 0.3009], ["Mo", "4e", 0.4223, 0.1439, 0.8713], ["O", "4e", 0.1897, 0.0648, 0.9628], ["O", "4e", 0.2588, 0.6537, 0.4025], ["O", "4e", 0.3082, 0.2211, 0.2949], ["O", "4e", 0.4985, 0.0689, 0.6623], ["F", "4e", 0.042, 0.5983, 0.9625]], "relaxed_in": "r²SCAN", "starting_structure": "a calculated one from the Materials Project"}, "ground_state": {"method": "r²SCAN", "program": "our DFT code", "energy_above_hull_meV_per_atom": 0, "band_gap_eV": 4.14, "magnetic_order_without_4f_moments": "none"}, "notes_on_the_results": {"on_the_method": {"known_error": "In our tests on 35 oxides of early transition metals to which it gave over 4 eV, HSE06's gap was always wider than the measured one, mostly an edge of absorption, by 1.0 eV on average."}}, "run_times": {"this_property": ["Our DFT code, HSE06 single point with band energies (28 atoms, 18 k-points, bands at 7 k-points): 4.6 min on 16 vCPUs (AMD EPYC)."]}}